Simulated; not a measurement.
{"formula": "PtAu2Zn4", "space_group": "Cmmm", "property": "plasma frequency and Fermi velocity", "method": {"name": "r²SCAN", "program": "The DFT code and BoltzTraP2 26.3.1", "known_error": "In our tests on 28 metals, its plasma frequencies missed the measured ones by 13% in the median and were mostly too high, most of all in the magnets Fe and FeSn, at 1.7 and 2.6 times the measured."}, "notes": ["BoltzTraP2 interpolated the bands from 768 irreducible k-points. The sums over the Fermi surface are at 300 K, without spin–orbit coupling. The plasma frequency is Drude's, unscreened. All electrons are taken to have one mean free path λ, which isn't calculated. Correlations that make electrons heavier are left out."], "values": {"plasma_frequency_eV": 6.52, "rms_fermi_velocity_1e5_m_per_s": 9.52, "resistivity_times_mean_free_path_1e-16_ohm_m2": 11.6, "lowest_plasma_frequency_eV": 6.32, "highest_plasma_frequency_eV": 6.83, "resistivity_times_mean_free_path_along_best_axis_1e-16_ohm_m2": 10.9, "resistivity_times_mean_free_path_along_worst_axis_1e-16_ohm_m2": 12.1}, "structure": {"cell": {"a": 6.371, "b": 8.461, "c": 4.227}, "sites": [["Pt", "2a", 0, 0, 0], ["Au", "4j", 0, 0.2411, 0.5], ["Zn", "4e", 0.25, 0.25, 0], ["Zn", "4h", 0.2768, 0, 0.5]], "relaxed_in": "r²SCAN", "starting_structure": "a calculated one from the Alexandria database"}, "ground_state": {"method": "r²SCAN", "program": "dft", "energy_above_hull_meV_per_atom": 53, "magnetic_order": "none"}, "notes_on_the_results": {"notes": ["The plasma frequency is 6.83 eV along c, 6.42 along a and 6.32 along b, with a root mean square of 6.52. On their own k-mesh, these sums have 0.29 states per eV and atom at the Fermi level.", "The resistivity times λ is 10.9 × 10⁻¹⁶ Ω m² along c, 11.9 along a and 12.1 along b, with a harmonic mean of 11.6."]}, "run_times": {"this_property": ["r²SCAN single point with band energies (7 atoms, 360 k-points, bands at 115 k-points): 19 s on 4 vCPUs (AMD EPYC).", "r²SCAN single point with band energies, 4 runs (7 atoms, 360 k-points): from 5 s (bands at 324 k-points) to 15 s (bands at 768 k-points) on 16 vCPUs (AMD EPYC), summing to 39 s.", "BoltzTraP2, band interpolation and Boltzmann transport, 3 runs (7 atoms, 4 bands): from 10 s (115 irreducible k-points) to 13 s (768 irreducible k-points) on 4 vCPUs (AMD EPYC), summing to 35 s.", "Together these used 14 vCPU-minutes."]}}